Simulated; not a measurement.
{"formula": "ScHf2Te4", "space_group": "C2/m", "property": "optical response and colour of a metal", "method": {"name": "r²SCAN+rVV10", "program": "dft", "known_error": "In our tests on 21 metals, its reflectance near 633 nm missed the measured one by 4 percentage points in the median, but by 19 to 28 in copper, TiN and AuAl₂, and in an earlier test by 38 in VN."}, "notes": ["The spectrum is that of independent particles, without local fields or spin–orbit coupling. The free electrons' damping isn't calculated, but taken as 0.1 eV. The transitions between bands are smeared by 0.1 eV, and their lifetimes, which would smooth peaks and dips, are left out.", "A reflectance is a flat surface's at normal incidence, and the colour is that of its mirror reflection in daylight. They and ε are means over polarisations. The film is free-standing and has that mean ε, and the sunlight is AM1.5G. The sphere is far smaller than the wavelength, and a value for a range is a mean over photon energy. The dip is the lowest clear local minimum from 390 to 750 nm, and its place is only rough.", "The lowest plasmon is taken as the first energy at which ε₁ rises through zero with an ε₂ under 2, or under 5 if that zero is sharp. The strongest peak of energy loss can lie far higher. Over 8 eV ε₁ often grazes zero, so the plasmon can be many eV wide, and another zero could have counted. Its energy hasn't been tested against measurement."], "structure": {"cell": {"a": 15.172, "b": 3.932, "c": 7.088, "beta": 117.11}, "sites": [["Sc", "2a", 0, 0, 0], ["Hf", "4i", 0.2505, 0, 0.2989], ["Te", "4i", 0.1071, 0, 0.4532], ["Te", "4i", 0.3635, 0, 0.033]], "relaxed_in": "r²SCAN+rVV10", "starting_structure": "a calculated one from the Alexandria database"}, "values": {"unscreened_plasma_energy_of_free_electrons_eV": 2.43, "least_unscreened_plasma_energy_over_polarisations_eV": 1.44, "polarisation_of_plasmon_and_onset": "in the direction in which the crystal conducts best", "lowest_plasmon_eV": 17.71, "interband_onset_eV": null, "reflectance_percent": {"450 nm": 33, "550 nm": 32, "633 nm": 28, "650 nm": 28}, "permittivity_at_633_nm": {"ε1": 7.1, "ε2": 5.6}, "dip_in_reflectance": {"wavelength_nm": 640, "reflectance_percent": 28}, "interband_ε2": {"0.5 eV": 26, "0.75 eV": 13, "1 eV": 13, "1.25 eV": 11, "1.5 eV": 9.2, "2 eV": 5.6, "3 eV": 8.4, "5 eV": 9.5}, "colour_CIELAB": {"L*": 63, "a*": -3, "b*": -2, "C*": 4}, "sunlight_absorbed_by_an_opaque_piece_percent": 63, "daylight_through_a_10_nm_film_percent": 47, "width_of_hyperbolic_range_eV": 0.0, "absorption_of_a_small_sphere_in_water_um2_per_um3": {"400 to 700 nm": 11, "700 to 1350 nm": 9.0}, "mean_interband_ε2_from_800_to_2500_nm": 14}, "ground_state": {"method": "r²SCAN+rVV10", "program": "dft", "energy_above_hull_meV_per_atom": 9, "magnetic_order": "none"}, "notes_on_the_results": {"notes": ["The free electrons' plasma energy is 2.43 eV (3.0 along b, 2.5 at 42° from c and 1.4 at 15° from a). The plasmon is given for light polarised in the direction in which the crystal conducts best. That polarisation's ε₁ first rises through zero at 1.29 eV, but with an ε₂ of 8.3 that is too damped to count as a plasmon. The lowest zero that is sharp, or has little loss, is the plasmon at 17.71 eV.", "Up to 8 eV, the mean ε₂ of the transitions between bands has local peaks of 10 at 3.4 eV and 11 at 5.8 eV. For light polarised in the direction in which the crystal conducts best, the ε₂ of the transitions between bands is already over 1 at 0.3 eV, the lowest energy that is looked at, so no onset is given. A clear window, in which it stays under 1 just above the plasmon, is looked for only where the plasmon lies under 5 eV.", "At 633 nm, by axis, ε is 4.8 + 5.7i along b, 5.1 + 4.6i at 46° from a and 11 + 6.5i at 19° from c. Depending on the polarisation, the reflectance runs from 23 to 34%, a contrast of 10 points by the unrounded values.", "Between 0.5 and 5 eV, a small sphere of it in water absorbs with its most prominent peak at 1.68 eV, where its cross-section for each volume is 14 μm² per μm³ and ε is −0.05 + 6.1i for the polarisation that absorbs most. By 5 eV that cross-section has risen further, to 33. The sphere's plasmon needs ε₁ near −3.5 and a small ε₂.", "From 0.3 eV, the lowest energy that is looked at, to 1.68 eV, ε₁ is negative for one polarisation and positive for another, and that is the widest of several such stretches. But to count as hyperbolic it has to be larger in size than ε₂ in both, and no such range is 0.05 eV wide. Within that stretch it comes nearest at 0.67 eV, where ε is −13 + 21i along b and 7.1 + 11i at 21° from a."]}, "run_times": {"this_property": ["r²SCAN+rVV10 single point with independent-particle optics (7 atoms, 384 k-points, 131 bands, k·p interpolation between the k-points): 48 s on 16 vCPUs (AMD EPYC)."]}}